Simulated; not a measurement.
{"material": "amorphous SiO₂/largely crystalline HfO₂ with an oxide layer of 75% Li and 25% Al", "family": "dipole layers between amorphous silica and largely crystalline hafnia", "design": {"dopant": "Al", "codopant": "Li", "share": 75}, "added_cations_1e14_per_cm2": {"Al": 1.81, "Li": 5.44}, "method": "Learned potentials made this structure. NEP89 quenched the two films, and PET-MAD relaxed them, and then, with every mass set to 25 u, melted the middle of the stack at 5000 K, held it at 3200 K for 4.5 ps, cooled it to 1400 K in 9 ps and then to 100 K, and relaxed it. r²SCAN at 500 eV (PAW, Γ point, dipole correction) then relaxed it for up to 12 steps, towards 0.12 eV/Å. Atoms tagged 0 stayed where the potentials put them, and those tagged 2 moved as one body. The undoped stacks' and crystalline oxides' values were calculated beforehand in the DFT code, with the same PAW files. A threshold shift is the vacuum step of a blank, which is the same stack with a layer of HfO₂, less this stack's.", "check_against_measurements": "This method missed its check: for six elements, differences between mean shifts were 0.32 V off, where 0.25 was allowed and predicting no change gives 0.44. That supports a large change's direction, and not its size. The other quantities are unchecked. Measured with Al alone, in other stacks: +40 mV for each 10¹⁴/cm² (Suarez-Segovia et al., IEEE Electron Device Letters), and +0.12 V for 0.56 nm of its oxide (Zheng et al., IEEE Transactions on Electron Devices, 2022). No measured shift was compared for Li.", "limits": "There is no silicon channel, gate metal or fixed charge, and the layer was put at the interface by hand. The potentials have no explicit long-range electrostatics. PET-MAD's energies favour large dipoles more than r²SCAN's do, so it probably exaggerates differences between layers. The slab's free faces can set its gap. The melt's height is fixed by an assumed volume for each oxide, which the added thickness mostly repeats.", "note": "This is one small glass. Its step scatters from glass to glass by 0.6 to 1.2 V, depending on the layer, so only the mean of many is a prediction. A state's shares are as the DFT code divides it among the atoms, and another division would give other shares.", "zero_of_the_shifts": "The blank only adds HfO₂ to HfO₂, which should shift nothing, yet its vacuum step lies 0.26 ± 0.05 V from that of the stack with no layer, for an unknown cause. So the zero of these shifts is unsure by about that much, and those from the blank were mostly more negative than the measured ones.", "threshold_shift_of_all_cells_V": {"mean": -0.633, "standard_error": 0.081, "cells": 126, "mean_from_the_stack_with_no_layer": -0.372}, "r2SCAN": {"vacuum_step_hafnia_less_silica_eV": -0.499, "slab_gap_eV": 4.404, "highest_filled_state_shares": {"O": 0.95, "Si": 0.0, "Hf": 0.05, "Li": 0.0, "Al": 0.0}, "lowest_empty_state_shares": {"O": 0.52, "Si": 0.08, "Hf": 0.34, "Li": 0.03, "Al": 0.02}, "threshold_shift_V": -1.09, "largest_force_left_eV_per_angstrom": 0.057, "dopants": {"Al": {"effective_coordination_number": 4.09, "oxygen_bond_angstrom": 1.806, "share_of_its_oxygens_on_Si": 0.56, "share_of_its_oxygens_on_Hf": 0.67}, "Li": {"effective_coordination_number": 3.05, "oxygen_bond_angstrom": 1.974, "share_of_its_oxygens_on_Si": 0.4, "share_of_its_oxygens_on_Hf": 0.8}}, "Si_O_Si_bridges": 43, "oxygens_on_one_Si": 10, "O_O_bonds": 0}, "structure_from_the_learned_potentials": {"cell_angstrom": [10.5, 10.5, 28.0], "elements": "O Si O O Si O O O O O O O Si Si O O Si Si O O Si O O O O O O Si Si O Si Si O Si Si Si O Si O O O Si Si O O O O O Si Si O O Si Si O O O O O O Si O O O O Si O O O O Si O O O O Hf O O Hf O O O O O O O Hf O O O O O O Hf O O O O Hf O O O Hf Hf O O Hf Hf O O O O O O O O Hf O Hf O Hf Hf O Hf O Hf O Hf O Hf Hf O Hf O O Hf O Hf Hf O O Hf O Hf Li Al O O Li Al Li O O O Li Li Li O", "tags": "11101010001001110000010010011111101100010101111100010010000101001011001012222211221111222121212211221211112221111112122212222121211121212221121111111111111111", "positions_angstrom": [[3.026, 5.576, 10.733], [0.596, 5.967, 12.999], [10.135, 2.235, 11.26], [10.174, 3.996, 5.472], [5.91, 2.918, 11.168], [6.128, 1.006, 5.95], [5.62, 1.506, 10.43], [4.032, 7.667, 8.573], [0.287, 7.834, 7.788], [8.171, 8.088, 8.137], [4.75, 9.657, 13.339], [9.475, 1.37, 5.863], [5.433, 10.312, 6.844], [3.345, 4.213, 9.844], [9.922, 8.744, 10.127], [0.282, 9.596, 12.433], [9.619, 8.668, 8.537], [2.504, 10.096, 7.105], [2.319, 4.42, 5.85], [2.261, 8.677, 6.303], [0.765, 8.012, 6.243], [6.92, 6.783, 10.223], [1.303, 0.606, 6.732], [10.314, 9.224, 5.632], [6.621, 8.43, 12.332], [5.412, 8.695, 6.526], [7.575, 3.194, 5.774], [3.425, 5.972, 12.263], [0.768, 10.039, 14.002], [4.851, 3.919, 10.448], [5.01, 8.809, 12.059], [8.52, 1.853, 11.189], [10.297, 4.43, 10.048], [4.936, 7.294, 7.269], [5.581, 4.328, 13.613], [0.62, 3.525, 11.07], [6.409, 2.52, 8.076], [6.594, 1.3, 9.137], [6.242, 6.45, 7.716], [2.117, 3.235, 10.387], [8.523, 5.543, 8.696], [0.527, 8.43, 11.279], [10.264, 0.127, 6.516], [8.095, 1.129, 9.752], [0.728, 4.425, 12.426], [3.371, 0.074, 16.109], [6.637, 5.459, 13.058], [10.306, 6.116, 14.364], [9.132, 2.937, 6.18], [0.816, 5.0, 6.104], [6.099, 10.469, 8.327], [2.044, 8.28, 10.655], [6.217, 2.586, 6.451], [9.75, 4.507, 8.569], [2.188, 6.454, 13.182], [9.269, 3.171, 7.784], [0.504, 5.069, 7.702], [4.152, 6.164, 6.392], [0.719, 6.55, 5.54], [4.434, 9.248, 10.619], [3.755, 4.588, 6.623], [4.084, 4.842, 13.22], [2.544, 9.824, 8.698], [3.454, 4.271, 8.187], [5.893, 4.004, 15.134], [7.463, 6.754, 8.709], [5.684, 2.9, 12.788], [7.519, 3.219, 11.05], [3.888, 0.28, 6.703], [4.923, 3.544, 6.124], [3.261, 8.703, 9.615], [9.679, 10.195, 7.979], [1.235, 1.244, 17.417], [2.77, 2.386, 20.508], [0.045, 2.377, 20.703], [4.175, 7.627, 20.998], [2.803, 0.629, 22.459], [8.054, 0.629, 22.46], [9.594, 7.772, 15.594], [6.746, 4.197, 18.655], [0.038, 5.874, 20.707], [8.049, 4.128, 22.474], [1.2, 6.111, 17.018], [6.401, 5.821, 16.896], [3.906, 5.67, 16.811], [2.148, 0.371, 13.81], [9.422, 4.124, 20.999], [2.799, 4.126, 22.469], [0.364, 0.622, 22.518], [7.533, 8.125, 16.381], [2.762, 5.872, 20.511], [8.542, 8.561, 14.123], [8.012, 5.872, 20.513], [7.914, 5.92, 18.376], [8.021, 2.388, 20.513], [0.045, 9.372, 20.7], [5.95, 9.604, 17.783], [3.746, 7.565, 18.687], [1.512, 2.377, 22.091], [8.051, 7.625, 22.464], [9.582, 9.494, 16.897], [5.61, 7.632, 22.528], [5.087, 0.643, 16.913], [2.065, 1.562, 15.5], [1.422, 4.007, 18.452], [9.275, 4.215, 18.804], [4.175, 4.128, 20.998], [6.763, 2.38, 22.095], [5.291, 9.377, 20.707], [5.001, 8.08, 15.434], [8.868, 0.631, 18.688], [9.037, 5.761, 16.586], [9.21, 7.566, 18.857], [3.964, 4.074, 18.85], [6.35, 0.329, 15.256], [0.36, 7.625, 22.523], [8.019, 2.562, 18.405], [5.614, 0.628, 22.521], [9.426, 7.623, 20.996], [5.608, 4.128, 22.527], [8.004, 9.117, 18.281], [4.18, 0.63, 20.995], [2.799, 7.625, 22.466], [6.758, 5.877, 22.099], [5.296, 2.381, 20.706], [0.072, 4.349, 16.942], [5.288, 5.88, 20.712], [2.65, 2.364, 18.448], [2.769, 9.376, 20.51], [2.632, 5.775, 18.347], [6.573, 9.0, 14.649], [9.342, 2.465, 16.857], [1.511, 9.372, 22.091], [0.116, 0.682, 15.078], [8.021, 9.375, 20.511], [5.328, 7.504, 17.317], [0.357, 4.124, 22.525], [9.432, 0.624, 20.993], [6.761, 9.377, 22.093], [6.327, 2.187, 17.348], [8.099, 0.963, 12.439], [1.507, 5.872, 22.095], [6.684, 7.482, 18.835], [5.305, 4.084, 17.178], [2.386, 5.629, 15.46], [6.52, 6.708, 11.859], [3.927, 0.769, 18.816], [1.304, 3.472, 15.604], [7.468, 5.38, 15.392], [10.027, 0.74, 16.904], [3.473, 9.434, 14.656], [3.723, 2.546, 16.691], [0.797, 8.665, 14.834], [0.058, 6.99, 11.853], [8.645, 9.65, 12.492], [6.835, 1.477, 13.768], [3.029, 9.47, 18.674], [4.616, 7.122, 12.087]]}, "structure_after_r2SCAN": {"cell_angstrom": [10.5, 10.5, 28.0], "elements": "O Si O O Si O O O O O O O Si Si O O Si Si O O Si O O O O O O Si Si O Si Si O Si Si Si O Si O O O Si Si O O O O O Si Si O O Si Si O O O O O O Si O O O O Si O O O O Si O O O O Hf O O Hf O O O O O O O Hf O O O O O O Hf O O O O Hf O O O Hf Hf O O Hf Hf O O O O O O O O Hf O Hf O Hf Hf O Hf O Hf O Hf O Hf Hf O Hf O O Hf O Hf Hf O O Hf O Hf Li Al O O Li Al Li O O O Li Li Li O", "tags": "11101010001001110000010010011111101100010101111100010010000101001011001012222211221111222121212211221211112221111112122212222121211121212221121111111111111111", "positions_angstrom": [[3.073, 5.574, 10.694], [0.648, 5.91, 12.907], [10.175, 2.19, 11.183], [10.174, 3.996, 5.472], [5.948, 2.915, 11.116], [6.128, 1.006, 5.95], [5.628, 1.49, 10.424], [4.032, 7.667, 8.573], [0.287, 7.834, 7.788], [8.171, 8.088, 8.137], [4.809, 9.766, 13.24], [9.475, 1.37, 5.863], [5.433, 10.312, 6.844], [3.377, 4.202, 9.829], [9.909, 8.71, 10.117], [0.305, 9.549, 12.336], [9.619, 8.668, 8.537], [2.504, 10.096, 7.105], [2.319, 4.42, 5.85], [2.261, 8.677, 6.303], [0.765, 8.012, 6.243], [6.911, 6.791, 10.202], [1.303, 0.606, 6.732], [10.314, 9.224, 5.632], [6.656, 8.479, 12.238], [5.412, 8.695, 6.526], [7.575, 3.194, 5.774], [3.476, 5.996, 12.212], [0.826, 10.001, 13.875], [4.894, 3.914, 10.395], [5.047, 8.87, 11.996], [8.559, 1.831, 11.129], [10.316, 4.406, 10.034], [4.936, 7.294, 7.269], [5.641, 4.329, 13.518], [0.662, 3.477, 11.016], [6.409, 2.52, 8.076], [6.594, 1.3, 9.137], [6.242, 6.45, 7.716], [2.158, 3.209, 10.341], [8.523, 5.543, 8.696], [0.546, 8.367, 11.223], [10.264, 0.127, 6.516], [8.106, 1.106, 9.706], [0.803, 4.367, 12.366], [3.422, 0.067, 15.915], [6.695, 5.457, 12.968], [10.334, 6.05, 14.247], [9.132, 2.937, 6.18], [0.816, 5.0, 6.104], [6.099, 10.469, 8.327], [2.064, 8.235, 10.615], [6.217, 2.586, 6.451], [9.75, 4.507, 8.569], [2.223, 6.436, 13.124], [9.269, 3.171, 7.784], [0.504, 5.069, 7.702], [4.152, 6.164, 6.392], [0.719, 6.55, 5.54], [4.443, 9.278, 10.566], [3.755, 4.588, 6.623], [4.147, 4.857, 13.147], [2.544, 9.824, 8.698], [3.454, 4.271, 8.187], [5.997, 3.965, 15.007], [7.463, 6.754, 8.709], [5.718, 2.893, 12.72], [7.558, 3.197, 10.98], [3.888, 0.28, 6.703], [4.923, 3.544, 6.124], [3.266, 8.702, 9.6], [9.679, 10.195, 7.979], [1.275, 1.25, 17.196], [2.81, 2.386, 20.262], [0.084, 2.378, 20.457], [4.214, 7.627, 20.752], [2.842, 0.629, 22.213], [8.094, 0.63, 22.213], [9.657, 7.742, 15.46], [6.792, 4.204, 18.459], [0.078, 5.874, 20.461], [8.088, 4.128, 22.228], [1.214, 6.133, 16.781], [6.42, 5.83, 16.699], [3.925, 5.647, 16.573], [2.191, 0.339, 13.625], [9.461, 4.125, 20.752], [2.838, 4.126, 22.222], [0.403, 0.623, 22.272], [7.588, 8.113, 16.2], [2.801, 5.872, 20.265], [8.625, 8.505, 13.951], [8.051, 5.872, 20.267], [7.943, 5.93, 18.157], [8.061, 2.388, 20.266], [0.085, 9.372, 20.453], [5.999, 9.605, 17.571], [3.774, 7.568, 18.445], [1.552, 2.377, 21.844], [8.091, 7.625, 22.218], [9.61, 9.509, 16.687], [5.649, 7.632, 22.282], [5.128, 0.649, 16.723], [2.12, 1.563, 15.29], [1.461, 4.008, 18.174], [9.323, 4.218, 18.557], [4.214, 4.129, 20.752], [6.803, 2.38, 21.849], [5.33, 9.377, 20.46], [5.083, 8.079, 15.216], [8.935, 0.65, 18.455], [9.048, 5.752, 16.375], [9.256, 7.574, 18.605], [3.989, 4.078, 18.623], [6.477, 0.35, 15.125], [0.399, 7.626, 22.277], [8.067, 2.575, 18.169], [5.654, 0.629, 22.274], [9.466, 7.623, 20.749], [5.647, 4.128, 22.281], [8.04, 9.132, 18.076], [4.22, 0.63, 20.748], [2.839, 7.625, 22.219], [6.798, 5.878, 21.852], [5.335, 2.381, 20.459], [0.106, 4.351, 16.683], [5.327, 5.88, 20.466], [2.688, 2.373, 18.219], [2.808, 9.376, 20.264], [2.656, 5.786, 18.098], [6.679, 9.03, 14.509], [9.377, 2.464, 16.606], [1.551, 9.373, 21.844], [0.157, 0.654, 14.896], [8.06, 9.376, 20.265], [5.37, 7.513, 17.11], [0.397, 4.124, 22.278], [9.471, 0.625, 20.747], [6.801, 9.377, 21.846], [6.353, 2.192, 17.175], [8.143, 0.948, 12.379], [1.547, 5.872, 21.848], [6.72, 7.493, 18.629], [5.348, 4.085, 17.008], [2.444, 5.576, 15.247], [6.542, 6.754, 11.835], [3.972, 0.772, 18.58], [1.364, 3.48, 15.361], [7.508, 5.399, 15.214], [10.065, 0.744, 16.707], [3.534, 9.378, 14.529], [3.763, 2.543, 16.462], [0.878, 8.625, 14.705], [0.106, 6.906, 11.746], [8.717, 9.636, 12.368], [6.967, 1.54, 13.741], [3.066, 9.471, 18.424], [4.646, 7.165, 12.053]]}, "run_times": ["melt and quench of 2 cells with the learned potential PET-MAD, 64 runs (158 atoms): 1,994 to 8,509 s each on 4 vCPUs (AMD EPYC, Intel Xeon).", "r²SCAN relaxation, 126 runs (158 atoms): 89 to 1,089 s each on 16 vCPUs (AMD EPYC, Intel Xeon).", "HSE06 single point, 4 runs (158 atoms): 384 to 628 s each on 16 vCPUs (AMD EPYC, Intel Xeon)."]}